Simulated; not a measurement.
{"step": "CHNH2* → CNH2* + H*", "face": "MnP-type RhSi(011)", "about": "Part of a network of reactions for the thermal atomic layer deposition of RhSi on itself. The slab was cut from the crystal at rev-vdW-DF2's lattice (a = 5.570, b = 3.107, c = 6.393 Å), and is 7.0 Å thick, with its lowest 50% of atoms held and Si outermost. In rev-vdW-DF2 it had the lowest surface energy of 38 endings of 9 low-index faces that aren't polar, each in its smallest cell, at chemical potentials midway between those of the film's equilibria with its two neighbouring solids. In rev-vdW-DF2's tests of this slab with Cl, CO and an adatom, a finer k-mesh than the energies' moved an energy of adsorption by up to 0.02 eV (1.2%), and more held layers by 0.05 eV (3.8%), where the percentages are of those energies' mean size. The film is taken to be this form of the crystal, though it may grow in another, or be amorphous.", "method": "Plane-wave PAW DFT in our DFT code. rev-vdW-DF2 made the structures and vibrations, from starts that learned potentials proposed, and r²SCAN+rVV10, optB88-vdW and RPBE are single points on those structures. optB88-vdW is close kin to rev-vdW-DF2, so their agreement shows little, and RPBE has no dispersion, so it binds large fragments too weakly. A star marks what is adsorbed. Each fragment is alone in its cell on a clean face, where a film that grows is crowded and rough. Energies are electronic, with no zero-point energy unless they say so. The slab is Rh48Si48, with its lowest 48 atoms held, in a cell of 1.58 nm² by 22.5 Å, with a dipole correction. Its k-mesh is 2×2 shifted for structures and 2×2 shifted for energies, which are extrapolated from a Gaussian smearing of 0.2 eV. Each energy had a search for lower electronic states. rev-vdW-DF2's also tested for a magnet, and the other methods have spin only where it found one. Wavenumbers are with the slab held still, so by the reduced mass the stretch of a bond to one of its atoms is too low, by up to about half where that atom is much the lighter. Reactants and products are each at their lowest found, and apart, from runs that aren't among those timed here. Atoms count as bonded within 1.22 times the sum of their covalent radii plus 0.1 Å, and hollows of different stacking aren't told apart.", "search": "The learned potential PET-MAD began 18 scans and 40 guesses with the bonds half made, and refined the lowest, which it also tried at 24 other places. Another learned potential climbed from 32 copies of the lowest tops. DFT tried 4 of the lowest paths, and a lower one may exist. Moves between sites and conformers are taken to be faster than the step. One calculator jumped between all these structures, which is the likely cause of any warning on its trajectory's energy.", "known_errors": ["Against 15 barriers of small molecules on Ru, Rh, Ir and NiAl, derived from measurements (three are those of functionals that match molecular beams, one of them RPBE), the mean absolute error was 0.41 eV (46% of the mean size) in rev-vdW-DF2, 0.50 (55%) in r²SCAN+rVV10, 0.35 (39%) in optB88-vdW and 0.16 (18%) in RPBE. On average rev-vdW-DF2 put the 7 from the gas 0.56 eV (77%) too low, the 5 splittings on the surface 0.29 eV (31%) too low and the 3 recombinations 0.28 eV (22%) too high. In rev-vdW-DF2, 29 differences between them of over 0.2 eV (0.87 on average) were 58% off, and 86% had the right sign. So rev-vdW-DF2 missed our pass mark (0.2 eV and 25%, with differences under 50% off and 85% right in sign). RPBE met it. Trends between faces are barely tested. No measured case had a halogen, a precursor or a large ligand, or was on Mo or a silicide.", "A random 162 steps were searched again on PET-MAD alone, about three times as hard and from another seed. In rev-vdW-DF2 its top was over 0.1 eV lower (about 14% of a typical barrier) in 24, and that much higher in 11. Only 10 of the lower ones were converged saddles that lead to the products, and those were at most 0.5 eV lower.", "As a test of the program alone, VASP made r²SCAN+rVV10 single points on the same structures for 1099 steps of smaller fragments without spin. Its barriers differed from our DFT code's by a mean 0.004 eV (0.6% of their mean size), and by at most 0.03."], "outcome": "The top is a saddle that was converged on DFT's forces, with a negative curvature along its mode. DFT relaxations from its two sides gave the structures before and after it. Those could stop at 0.05 eV/Å, so either may be a shelf and no true minimum.", "top_above_the_reactants_eV": {"rev-vdW-DF2": 1.45, "r²SCAN+rVV10": 1.59, "optB88-vdW": 1.49, "RPBE": 1.55, "range": "0.14 eV, 9% of their mean size (0.14 eV without RPBE)"}, "reaction_energy_eV": {"rev-vdW-DF2": 0.54, "r²SCAN+rVV10": 0.53, "optB88-vdW": 0.53, "RPBE": 0.57, "range": "0.04 eV, 7% of their mean size (0.01 eV without RPBE)", "signs": "agree"}, "rates": {"about": "By transition-state theory, at kT/h over the highest in free energy of the top and the two sides, with no tunnelling, diffusion or count of equivalent paths. Where two fragments meet, a constant is per site, and is to be multiplied by both coverages. The adsorbate's atoms vibrate harmonically on a rigid slab, with imaginary modes and those under 50 cm⁻¹ raised to that, which understates the entropy of what is loosely bound.", "°C": [200, 300, 400], "forward": {"rev-vdW-DF2_zero_point_change_to_the_top_eV": -0.18, "rev-vdW-DF2_prefactor_over_the_top_at_300_°C_per_s": "2.6e+12", "log10_rate_constant_per_s": {"rev-vdW-DF2": [-1.3, 1.2, 2.9], "r²SCAN+rVV10": [-2.7, 0.0, 1.9], "optB88-vdW": [-1.6, 0.9, 2.6], "RPBE": [-2.2, 0.4, 2.2], "range": [1.4, 1.2, 1.0], "range_without_RPBE": [1.4, 1.2, 1.0]}}, "backward": {"rev-vdW-DF2_zero_point_change_to_the_top_eV": -0.09, "rev-vdW-DF2_prefactor_over_the_top_at_300_°C_per_s": "7.7e+12", "log10_rate_constant_per_s": {"rev-vdW-DF2": [4.0, 5.6, 6.8], "r²SCAN+rVV10": [2.4, 4.3, 5.6], "optB88-vdW": [3.6, 5.2, 6.4], "RPBE": [3.4, 5.1, 6.3], "range": [1.6, 1.3, 1.2], "range_without_RPBE": [1.6, 1.3, 1.2]}}}, "in_rev-vdW-DF2": {"apart": {"CHNH2*": "C to 1 Si", "CNH2*": "C to 1 Rh and 1 Si", "H*": "H to 1 Si"}, "along_the_path": {"before": {"eV_against_the_top_on_the_structures_mesh": -1.42, "parting_C1–H2_Å": 1.1, "bonded": "C to 1 Rh and 1 Si; N to 1 Si"}, "top": {"eV_against_the_top_on_the_structures_mesh": 0.0, "parting_C1–H2_Å": 1.75, "bonded": "C to 1 Rh and 1 Si; H to 1 Rh"}, "after": {"eV_against_the_top_on_the_structures_mesh": -0.45, "parting_C1–H2_Å": 2.96, "bonded": "C to 1 Rh and 1 Si; H to 2 Rh"}}, "at_the_top": {"bonds_to_the_slab_Å": {"C1–Si(s)": [1.88], "C1–Rh(s)": [2.05], "H2–Rh(s)": [1.7]}, "own_bonds_Å": {"C1–N3": 1.33, "N3–H4": 1.02, "N3–H5": 1.02}, "bader_charge_e": -0.6, "bader_charges_e": {"C1": -0.19, "H2": -0.08, "N3": -1.13, "H4": 0.4, "H5": 0.4}, "work_function_eV": {"clean": 4.84, "with_it": 4.28}, "d_band_centre_of_the_bonded_atoms_when_clean_eV": -2.06, "largest_move_of_a_slab_atom_Å": 0.25, "wavenumbers_cm-1": "617i 113 161 341 431 459 485 514 613 1121 1303 1407 1581 3386 3491", "structure_Å": "C1 0.00 0.00 1.14; H2 -1.66 0.44 0.82; N3 0.32 0.51 2.32; H4 0.19 -0.02 3.18; H5 0.52 1.51 2.43; Rh(s) 0.52 0.66 -0.73; Si(s) 0.20 -1.64 0.23; Rh(s) -2.08 1.62 -0.33"}}, "run_times": ["a search for a fragment's poses with the learned potential PET-MAD (101 atoms): 162 s on 16 vCPUs (AMD EPYC).", "a search for a step's saddles with the learned potential PET-MAD (101 atoms): 614 s on 16 vCPUs (AMD EPYC).", "rev-vdW-DF2 search for a saddle and its ends in our DFT code, with the learned potential PET-MAD choosing the steps, 2 runs (101 atoms): 723 to 1,132 s each on 16 vCPUs (AMD EPYC, Intel Xeon).", "rev-vdW-DF2 relaxation of a slab in our DFT code (96 atoms): 34 s on 16 vCPUs (AMD EPYC).", "rev-vdW-DF2 single point on a slab in our DFT code, with a search for lower electronic states, 3 runs (96 to 101 atoms): 20 to 702 s each on 16 vCPUs (AMD EPYC, Intel Xeon).", "r²SCAN+rVV10 single point on a slab in our DFT code, with a search for lower electronic states, 2 runs (96 to 101 atoms): 98 to 146 s each on 16 vCPUs (AMD EPYC).", "optB88-vdW single point on a slab in our DFT code, with a search for lower electronic states, 2 runs (96 to 101 atoms): 34 to 45 s each on 16 vCPUs (AMD EPYC).", "RPBE single point on a slab in our DFT code, with a search for lower electronic states, 2 runs (96 to 101 atoms): 19 to 29 s each on 16 vCPUs (AMD EPYC).", "searches for saddles and their ends with a learned potential, and not DFT (101 atoms): 23 s on one shared H100.", "rev-vdW-DF2 force constants of an adsorbate by finite differences in our DFT code (101 atoms): 2,285 s on 16 vCPUs (Intel Xeon)."]}